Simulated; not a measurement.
{"formula": "Eu(CH4ON2)(OCN)2", "space_group": "P2_1/c", "property": "a calculation that gave no result", "of": {"calculation": "the peeling of one layer"}, "method": {"name": "the peeling of one layer, for the crystal as relaxed in r²SCAN+rVV10", "program": "The DFT code for the ground state"}, "notes": ["The remaining notes are on the crystal's structure and ground state.", "r²SCAN can make the volume of a compound of divalent Eu 5% too small.", "r²SCAN puts europium's filled 4f states too high, so the real gap may be much wider than r²SCAN's.", "r²SCAN+rVV10 can choose the wrong magnetic order, or give one to a crystal that really has none."], "caution": "Some of these results are doubtful; see the notes after them.", "structure": {"cell": {"a": 7.723, "b": 6.994, "c": 12.868, "beta": 99.23}, "sites": [["Eu", "4e", 0.0071, 0.223, 0.1957], ["C", "4e", 0.1575, 0.6322, 0.0748], ["C", "4e", 0.1809, 0.13, 0.9605], ["C", "4e", 0.3861, 0.5531, 0.7883], ["O", "4e", 0.1775, 0.7131, 0.9946], ["O", "4e", 0.2212, 0.5339, 0.7705], ["O", "4e", 0.2144, 0.1601, 0.0542], ["N", "4e", 0.1401, 0.5518, 0.1538], ["N", "4e", 0.1489, 0.0998, 0.8687], ["N", "4e", 0.4691, 0.5903, 0.8862], ["N", "4e", 0.4815, 0.538, 0.7105], ["H", "4e", 0.3924, 0.6257, 0.94], ["H", "4e", 0.3859, 0.0301, 0.7747], ["H", "4e", 0.4045, 0.1338, 0.6016], ["H", "4e", 0.417, 0.005, 0.1399]], "relaxed_in": "r²SCAN+rVV10", "starting_structure": "a calculated one from the Open Quantum Materials Database"}, "ground_state": {"method": "r²SCAN+rVV10", "program": "dft", "energy_above_hull_meV_per_atom": 79, "magnetic_order": "ferromagnetic", "kind_of_order_is_decided_in_this_method": false}, "notes_on_the_results": {"notes": ["Those differ slightly, which adds to the error of any difference between the runs, and can by itself fail a check.", "One of the crystal's layers was to be taken out into vacuum, but the free layer's band gap or moments differ so much from the crystal's that its magnetic electrons may have settled in another state, so the two energies aren't compared.", "The remaining notes are on the crystal's structure and ground state.", "The magnetic order is undecided, since the lowest states are too close to rank with confidence."]}, "run_times": {"this_calculation": ["r²SCAN+rVV10 single point (60 atoms, 75 k-points, spin-polarised): 48 s on 16 vCPUs (AMD EPYC).", "r²SCAN+rVV10 single point (60 atoms, 15 k-points, spin-polarised, cell with vacuum): 20 min on 16 vCPUs (AMD EPYC).", "r²SCAN+rVV10 single point (60 atoms, 15 k-points, spin-polarised, cell with vacuum): 5.4 min on 32 vCPUs (AMD EPYC).", "Together these used 8.3 vCPU-hours."]}}